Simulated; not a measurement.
{"formula": "YRh2", "space_group": "Fd-3m", "property": "orbital make-up of the electronic states", "method": {"name": "r²SCAN, with Löwdin's projections of the states", "program": "our DFT code", "known_error": "In our tests on 61 crystals, our DFT code and VASP agreed within 0.05 eV on a centre and 1 point on a share nine times in ten, but another choice of orbitals often changes a share by 10 to 60% of itself, and typically moves a centre by 0.1 eV, or by 0.3 for an early metal's d and 0.7 for a metal's p."}, "notes": ["Our DFT code projects the states on free atoms' orbitals, made orthogonal by Löwdin's method, and our own script averages over energy, so counts and shares are approximate.", "A shell's centre is the mean energy of the middle 80% of its filled states, over all its element's atoms, and its marks are the means around their 10% and 90% points. Its count includes its share of the bonds, so a formally empty shell has one too.", "Energies are from the Fermi level, and states are counted down to −12 eV, or −17 for Y 4d. A shell may have gaps between its marks, so its centre is a mean and needn't be a level. Weight in a distant band can pull a mark far out, and the centre too.", "Densities of states are of both spins, and are converged to about 5%, except beside narrow peaks and in dips. Those at the Fermi level are averaged over about 0.1 eV, so beside a steep edge they take in its tail.", "The rest of the states lies in shells that aren't named, such as most elements' outer s, or in no orbital, as between the atoms. Most metals' empty p shells aren't projected on, so their neighbours' counts and shares take in part of that weight.", "The d shell of Y is wide enough to take in part of the neighbours' states, so its weight in the filled states and at the Fermi level can be too high."], "structure": {"origin_choice": 2, "cell": {"a": 7.499}, "sites": [["Y", "8a", 0.125, 0.125, 0.125], ["Rh", "16d", 0.5, 0.5, 0.5]], "relaxed_in": "r²SCAN", "starting_structure": "a measured one from the Crystallography Open Database"}, "values": {"filled_shells": {"Y 4d": {"electrons_per_atom": 2.0, "centre_eV": -2.58, "lower_mark_eV": -4.4, "upper_mark_eV": -0.7}, "Rh 4d": {"electrons_per_atom": 8.3, "centre_eV": -2.59, "lower_mark_eV": -4.4, "upper_mark_eV": -0.7}}, "states_at_the_fermi_level_per_eV_per_atom": 0.48, "mean_states_per_eV_per_atom_in_ranges_from_the_fermi_level": {"−1.5 to 0 eV": 1.19, "−0.3 to 0 eV": 0.61, "0 to 0.3 eV": 0.48, "0 to 1.5 eV": 0.63}, "shares_at_the_fermi_level_percent": {"Rh 4d": 69, "Y 4d": 22, "the rest": 9}, "states_at_the_fermi_level_per_eV_per_atom_of_its_element": {"Y 4d": 0.31, "Rh 4d": 0.49}}, "ground_state": {"method": "r²SCAN", "program": "our DFT code", "energy_above_hull_meV_per_atom": 0, "magnetic_order": "none"}, "notes_on_the_results": {"notes": ["Within 1.5 eV of the Fermi level the density of states, per eV and atom and averaged over about 0.1 eV, is highest (2.09) at −1.05 eV. Within 1.5 eV of the Fermi level it is lowest (0.46) at +0.10 eV."]}, "run_times": {"this_property": ["Our DFT code, r²SCAN single point with density of states (6 atoms, 8×8×8 k-mesh, 15×15×15 k-mesh for the density of states): 8 s on 4 vCPUs (AMD EPYC)."]}}